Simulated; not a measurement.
{"material": "Fm-3m Th(100) on Pm-3m FeNi₃(100)", "family": "joints between two conductors", "design": {"substrate": "FeNi3", "film": "Th", "fit": 1}, "method": "One abrupt interface between two stoichiometric slabs in vacuum, at 0 K, with the film strained to the substrate. Indices are on the axes of each space group's standard setting. Each crystal was relaxed beforehand in r²SCAN+rVV10 in VASP. The learned potential PET-MAD ranked its faces and endings, and with D3 chose the arrangement, and but for magnetic metals and some other magnets set the film's thinning and inner displacements and each slab's far face, which DFT holds as they are. r²SCAN+rVV10 in our DFT code (PAW, 480 eV, dipole correction) relaxed up to 6 Å on each side of the interface, and the same atoms of each slab alone, for up to three pairs of endings. The values are those of the pair with the highest work of separation less the cost of its two cuts, which is the potential's less what the bare slabs gain in DFT.", "check_against_measurements": {"summary": "The works were compared with published values for 30 pairs. The 6 pairs of solid elements, whose values rest on estimated surface energies, were 0.27 J/m² off (root mean square), but the 24 of a metal on a carbide, nitride or boride, mostly measured as liquid drops and then raised by 28% (the median by which the solid metals' calculated surface energies exceed their liquids' measured surface tensions), were 1.3 J/m² too high on average, and their differences hardly beat predicting none (1.15 against 1.26 J/m²). The work functions of 41 faces, nearly all of elements, were 0.31 eV off, and 0.11 eV too low on average. Works between other compounds, and the distance, are unchecked. About a fifth of the library was added after this comparison: most of its magnets, ordered alloys and semimetals, every crystal of over 24 atoms, and those with Pr, Nd or a noble gas.", "properties": {"work of separation": {"bar": "missed, with an error in a change of 1.18 J/m², against a bar of 0.45 and 1.44 for predicting no change", "least_change_taken_as_resolved": "1.45 J/m²"}, "contact potential": {"bar": "missed, with an error in a change of 0.41 eV, against a bar of 0.30 and 0.82 for predicting no change", "least_change_taken_as_resolved": "0.45 eV"}}}, "warnings": ["Nothing tests how far the two crystals would react in time, or whether this interface could be grown. Other faces, endings or oxygen contents can give very different values."], "substrate": {"formula": "FeNi3", "space_group": "Pm-3m", "lattice_lengths_A": [3.505, 3.505, 3.505], "face": "(100)", "cells_in_the_ending": 1, "outer_planes_before_relaxing": "Ni₂, FeNi at 1.8 Å", "on_the_relaxed_bare_face": "each element's outermost atom lies at a depth of 0.0 Å for Ni and 1.7 Å for Fe", "bare_work_function_eV": 4.8}, "film": {"formula": "Th", "space_group": "Fm-3m", "lattice_lengths_A": [5.022, 5.022, 5.022], "face": "(100)", "cells_in_the_ending": 1, "outer_planes_before_relaxing": "Th, Th at 2.5 Å", "note": "The lattice lengths are the unstrained crystal's, and the bare levels the strained film's.", "bare_work_function_eV": 3.67}, "fit": "1 cell of Th(100) on 1 of FeNi₃(100), with [01-1] along [010], in 12.3 Å² and 21 atoms; the film is strained by −1.3% and −1.3% in the plane and +3.1% along its normal", "values": {"work_of_separation_J_per_m2": 4.03, "shortest_distance_across_A": 2.77, "contact_potential_eV": -1.13}, "standard_errors": {}, "definitions": {"work_of_separation_J_per_m2": "The energy to part the interface into two relaxed slabs, with the film still strained.", "shortest_distance_across_A": "The shortest distance between an atom of the substrate and one of the film.", "contact_potential_eV": "The film's work function less the substrate's, on the bare faces that join."}, "search": ["the learned potential PET-MAD, with D3's dispersion, relaxed 32 placings of 2 pairs of endings, and has a work of separation of 4.48 J/m² for this one", "FeNi₃ ends, before relaxing and in one cell of its face, in Ni₂, FeNi at 1.8 Å", "the potential has no spin, and was given Cr in place of Fe", "in the search, ferromagnetic FeNi₃ kept its bulk's structure throughout"], "other_endings": ["in the same DFT with FeNi₃ ending in FeNi, Ni₂ at 1.8 Å, which ranks 0.62 J/m² behind: contact potential −1.19 eV and work of separation 3.43 J/m², with a bare work function of 4.85 eV for FeNi₃ and Th–Ni nearest across (its joined cell's furthest atom, of Fe, moved 0.08 Å)"], "bonding": "shortest distance across 2.77 Å (Th–Ni, the film's atom first); contacts within 1.17 times their covalent radii and 0.7 Å of both atoms' shortest: Th–Ni 32.6 per nm² at 2.77–2.79 Å", "structure": {"cell_A": [[3.505, 0.0, 0.0], [0.0, 3.505, 0.0], [0.0, 0.0, 38.4]], "symbols": "Fe Ni Ni Ni Fe Ni Ni Ni Fe Ni Ni Ni Fe Ni Ni Ni Th Th Th Th Th", "substrate_atoms": 16, "positions_from_the_learned_potential_A": [[0.0, 0.0, 7.02], [1.75, 1.75, 7.02], [0.0, 1.75, 8.77], [1.75, 0.0, 8.77], [0.0, 0.0, 10.52], [1.75, 1.75, 10.52], [0.0, 1.75, 12.28], [1.75, 0.0, 12.28], [0.0, 0.0, 14.03], [1.75, 1.75, 14.03], [0.0, 1.75, 15.78], [1.75, 0.0, 15.78], [0.0, 0.0, 17.53], [1.75, 1.75, 17.53], [0.0, 1.75, 19.29], [1.75, 0.0, 19.29], [1.76, 1.74, 31.38], [0.0, 3.48, 28.98], [1.75, 1.73, 26.49], [0.0, 3.48, 24.01], [1.76, 1.74, 21.43]], "relaxed_positions_A": [[0.0, 0.0, 7.02], [1.75, 1.75, 7.02], [0.0, 1.75, 8.77], [1.75, 0.0, 8.77], [0.0, 0.0, 10.52], [1.75, 1.75, 10.52], [0.0, 1.75, 12.28], [1.75, 0.0, 12.28], [0.0, 0.0, 14.03], [1.75, 1.75, 14.03], [0.0, 1.75, 15.77], [1.75, -0.0, 15.77], [-0.0, 0.0, 17.55], [1.75, 1.75, 17.5], [0.0, 1.75, 19.25], [1.75, -0.0, 19.25], [1.76, 1.74, 31.46], [0.01, 3.49, 29.07], [1.76, 1.73, 26.57], [0.0, 3.49, 24.06], [1.76, 1.74, 21.41]], "largest_force_eV_per_A": 0.042}, "run_times": ["structure search with the learned potential PET-MAD and D3 (21 atoms): 66 s on 16 vCPUs (AMD EPYC).", "r²SCAN+rVV10 relaxation of a slab in our DFT code, 4 runs (16 to 21 atoms): 61 to 435 s each on 16 vCPUs (Intel Xeon).", "r²SCAN+rVV10 single point of a slab in our DFT code, 4 runs (16 to 21 atoms): 12 to 400 s each on 16 vCPUs (AMD EPYC, Intel Xeon).", "r²SCAN+rVV10 relaxation of a slab in our DFT code (5 atoms): 51 s on 16 vCPUs (Intel Xeon).", "r²SCAN+rVV10 single point of a slab in our DFT code (5 atoms): 21 s on 16 vCPUs (Intel Xeon)."]}